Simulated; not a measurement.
{"formula": "Na3Eu2(BO3)3", "space_group": "Amm2", "property": "orbital make-up of the electronic states", "method": {"name": "r²SCAN, with Löwdin's projections of the states", "program": "our DFT code", "known_error": "In our tests on 61 crystals, our DFT code and VASP agreed within 0.05 eV on a centre and 1 point on a share nine times in ten, but another choice of orbitals often changes a share by 10 to 60% of itself, and typically moves a centre by 0.1 eV, or by 0.3 for an early metal's d and 0.7 for a metal's p."}, "notes": ["Our DFT code projects the states on free atoms' orbitals, made orthogonal by Löwdin's method, and our own script averages over energy, so counts and shares are approximate.", "A shell's centre is the mean energy of the middle 80% of its filled states, over all its element's atoms, and its marks are the means around their 10% and 90% points. Its count includes its share of the bonds, so a formally empty shell has one too.", "What a shell has below the lowest energy that is counted, as in the 2s bands of N, O and F, is left out, so its count can be short.", "Energies are from the valence-band top, and states are counted down to −12 eV. A shell may have gaps between its marks, so its centre is a mean and needn't be a level. Weight in a distant band can pull a mark far out, and the centre too.", "The shares of the highest filled and the lowest empty state are means over any states that are degenerate with them. Those within 0.3 eV can differ, since a flatter band nearby can outweigh that state.", "The rest of the states lies in shells that aren't named, such as most elements' outer s, or in no orbital, as between the atoms. Most metals' empty p shells aren't projected on, so their neighbours' counts and shares take in part of that weight.", "The d shell of Eu is wide enough to take in part of the neighbours' states, so its weight in the filled states can be too high.", "These states are calculated without spin–orbit coupling, which would split Eu 4f.", "The remaining notes are on the crystal's structure and ground state.", "r²SCAN puts Eu's filled 4f levels too high, which narrows the gap of a compound of divalent Eu or closes it, and its volume can be 5% too small. It also binds trivalent Eu too weakly, by about 0.6 eV for each Eu atom beyond its usual error, in our test against measurement.", "Beside the open 4f shell of trivalent Ce, Eu or Yb, the gap in r²SCAN usually opens at the 4f levels, and was 4 to 8 times too narrow in our tests on five oxides.", "r²SCAN can choose the wrong magnetic order, or give one to a crystal that really has none."], "caution": "The crystal's structure or ground state is in some doubt; see the notes after the results.", "structure": {"cell": {"a": 5.082, "b": 11.115, "c": 6.96}, "sites": [["Na", "2a", 0, 0, 0], ["Na", "2a", 0, 0, 0.4311], ["Na", "2b", 0.5, 0, 0.6833], ["Eu", "4e", 0.5, 0.2134, 0.3188], ["B", "2b", 0.5, 0, 0.0977], ["B", "4d", 0, 0.2207, 0.6407], ["O", "2b", 0.5, 0, 0.2965], ["O", "4d", 0, 0.1671, 0.2206], ["O", "4e", 0.5, 0.1067, 0.9998], ["O", "8f", 0.2357, 0.1623, 0.608]], "relaxed_in": "r²SCAN", "starting_structure": "a guess, made by putting other elements into another crystal's structure, and relaxing or resizing it with learned potentials"}, "values": {"filled_shells": {"Eu 5d": {"electrons_per_atom": 1.1, "centre_eV": -3.22, "lower_mark_eV": -5.6, "upper_mark_eV": -1.0}, "Eu 4f": {"electrons_per_atom": 6.2, "centre_eV": -0.91, "lower_mark_eV": -1.8, "upper_mark_eV": -0.2}, "B 2p": {"electrons_per_atom": 1.1, "centre_eV": -4.35, "lower_mark_eV": -5.1, "upper_mark_eV": -3.3}, "O 2p": {"electrons_per_atom": 4.9, "centre_eV": -2.63, "lower_mark_eV": -5.3, "upper_mark_eV": -0.8}}, "shares_within_0.3_eV_of_the_valence_band_top_percent": {"Eu 4f": 63, "O 2p": 34, "Eu 5d": 1, "the rest": 1}, "shares_within_0.3_eV_of_the_conduction_band_bottom_percent": {"Eu 4f": 83, "O 2p": 14, "Eu 5d": 1, "the rest": 1}, "shares_of_the_highest_filled_state_percent": {"Eu 4f": 55, "O 2p": 42, "Eu 5d": 1, "the rest": 2}, "shares_of_the_lowest_empty_state_percent": {"Eu 4f": 93, "O 2p": 5, "the rest": 1}}, "ground_state": {"method": "r²SCAN", "program": "our DFT code", "energy_above_hull_meV_per_atom": 15, "magnetic_order": "antiferromagnetic", "kind_of_order_is_decided_in_this_method": false}, "notes_on_the_results": {"notes": ["The remaining notes are on the crystal's structure and ground state.", "Its Eu has a moment of about 6 μB, which marks it as trivalent, or nearly so. The real trivalent ion has no moment in its ground state, since its orbital moment, which is left out here, cancels its spin. r²SCAN also puts its one empty majority-spin 4f level at or just above the Fermi level, which closes any real gap or makes it far too narrow.", "The magnetic order is undecided, since the states that were compared may fill their orbitals differently."]}, "run_times": {"this_property": ["Our DFT code, r²SCAN single point with density of states (34 atoms, 90 k-points, 440-point k-mesh for the density of states, spin-polarised): 3.9 min on 16 vCPUs (Intel Xeon)."]}}